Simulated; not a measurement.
{"formula": "CaIn2Sb2", "space_group": "P6_3/mmc", "property": "Mössbauer parameters", "of": {"nucleus": "121Sb"}, "method": {"name": "r²SCAN+rVV10", "program": "dft", "known_error": "In our tests its isomer shifts missed 16 measured ones by 0.5 mm/s on average, and its quadrupole couplings missed 83 measured ones of various elements, three of them Sb's, by 10% in the median."}, "notes": ["The parameters are for atoms at rest. Velocities are for the γ ray of 37.13 keV. The coupling is eQVzz, for the ground level's tabulated quadrupole moment Q of −543 mb (Stone, IAEA, INDC(NDS)-0833, 2021).", "The isomer shift is against InSb, from the density at the nucleus by a straight line that is fitted to the measured shifts of 16 sites. In our tests that line put InSb itself at +0.47 mm/s, and not at zero. How well it ranks similar crystals hasn't been tested.", "Spin–orbit coupling is left out, which can move the gradients at and beside In and Sb. In our tests it moved some heavy elements' by next to nothing, and Bi's in Bi₂Se₃ by over half."], "values": {"sites": {"Sb": {"isomer_shift_mm_per_s": 0.88, "quadrupole_coupling_mm_per_s": 3.51, "Vzz_1e21_V_per_m2": -8.01, "asymmetry": 0, "Vzz_axis": "along c"}}}, "structure": {"cell": {"a": 4.46, "c": 18.406}, "sites": [["Ca", "2a", 0, 0, 0], ["In", "4f", "1/3", "2/3", 0.1743], ["Sb", "4f", "1/3", "2/3", 0.6054]], "relaxed_in": "r²SCAN+rVV10", "starting_structure": "a calculated one, made by putting other elements into a structure from the Materials Project or the Crystallography Open Database and relaxing it with the learned potential PET-OMat"}, "ground_state": {"method": "r²SCAN+rVV10", "program": "dft", "energy_above_hull_meV_per_atom": 0, "magnetic_order": "none"}, "notes_on_the_results": {"notes": ["By Löwdin's projections, Sb's valence shell holds 1.50 s and 3.83 p electrons, of which the p orbital along the axis of Vzz holds 1.37 electrons, and the two across it 1.23 each on average. These counts move charge from anions to cations, so they compare only between sites with like neighbours, and to about 0.03 electron. In our tests an imbalance of under 0.2 electron followed the gradient poorly. In a few test crystals an s electron was worth about −19 mm/s of shift, and a p electron +1."]}, "run_times": {"this_property": ["r²SCAN+rVV10 single point with electric field gradients, 2 runs (10 atoms): 13 s (784 k-points) and 19 s (1,620 k-points) on 16 vCPUs (AMD EPYC).", "r²SCAN+rVV10 single point (10 atoms, 363 k-points): 28 s on 4 vCPUs (AMD EPYC).", "Together these used 10 vCPU-minutes."]}}